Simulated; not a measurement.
{"formula": "CeZn2Ga2", "space_group": "I4/mmm", "property": "electric field gradients and quadrupole couplings", "method": {"name": "r²SCAN", "program": "dft", "known_error": "In our tests on 74 crystals, none a known magnet or with a U, 83 quadrupole couplings lay typically 10% from the measured ones, but small ones can be far off, and in four salts with nearly degenerate d orbitals Fe's Mössbauer splittings were mostly 1.6 to 3 times too large."}, "notes": ["The gradients are for atoms at rest. Vzz is the tensor's principal value of largest size. A coupling is the size of eQVzz/h, for the isotope's tabulated quadrupole moment Q (Stone, IAEA, INDC(NDS)-0833, 2021).", "Spin–orbit coupling is left out, which can move the gradients at and beside Ce. In our tests it moved some heavy elements' by next to nothing, and Bi's in Bi₂Se₃ by over half.", "The gradients are those of the magnetic state, whose order, uneven filling of the orbitals or slight distortion can give a site a gradient or an asymmetry that the structure's symmetry forbids. Where it makes a site's atoms differ, the largest is given. An NQR line leaves out the hyperfine field of that order, which would split it.", "The remaining notes are on the crystal's structure and ground state.", "r²SCAN leaves the 4f electron of trivalent Ce at the Fermi level, which can make an insulator a metal. A partly filled 4f shell has several states in r²SCAN, and a calculation can end in one that is up to 0.1 eV per atom above the lowest.", "r²SCAN can give a metal moments that are too large, or that the real one lacks, and can choose the wrong order."], "caution": "Some of these results are doubtful; see the notes after them.", "structure": {"cell": {"a": 4.27, "c": 10.423}, "sites": [["Ce", "2a", 0, 0, 0], ["Zn", "4e", 0, 0, 0.3841], ["Ga", "4d", 0, 0.5, 0.25]], "relaxed_in": "r²SCAN", "starting_structure": "a calculated one from the Open Quantum Materials Database"}, "values": {"sites": {"Ce": {"Vzz_1e21_V_per_m2": null}, "Zn": {"Vzz_1e21_V_per_m2": -0.76, "asymmetry": 0.02, "isotope": "67Zn", "quadrupole_coupling_size_MHz": 2.24, "highest_NQR_line_MHz": 0.672}, "Ga": {"Vzz_1e21_V_per_m2": -7.18, "asymmetry": 0.0, "Vzz_axis": "along c", "isotope": "69Ga", "quadrupole_coupling_size_MHz": 29.7, "highest_NQR_line_MHz": 14.8}}}, "ground_state": {"method": "r²SCAN", "program": "dft", "energy_above_hull_meV_per_atom": 43, "magnetic_order": "antiferromagnetic"}, "notes_on_the_results": {"notes": ["In 10²¹ V/m², Vzz comes out as +5.43 (asymmetry 0.02) at Ce. That isn't given as a value, since the f shell may be partly filled, and this calculation can't be relied on for which of its orbitals are filled.", "By Löwdin's projections, Ga's p orbital along the axis of Vzz holds 1.05 electrons, and the two across it 0.80 each on average. These counts move charge from anions to cations, so they compare only between sites with like neighbours, and to about 0.03 electron. In our tests such counts followed large changes of a gradient, but not always those of about 10%.", "At Zn, a coarser mesh of k-points may change the gradient by up to a quarter, or by 0.04 × 10²¹ V/m² where it is small.", "The remaining notes are on the crystal's structure and ground state.", "The crystal lies 43 meV per atom above another structure of this formula, one built by analogy with a form of SmZn₂Ga₂, in space group I4/mmm too but with its atoms arranged differently."]}, "run_times": {"this_property": ["r²SCAN single point with electric field gradients, 2 runs (10 atoms, spin-polarised): 2.8 min (972 k-points) and 3.9 min (2,048 k-points) on 16 vCPUs (Intel Xeon).", "r²SCAN single point (10 atoms, 512 k-points, spin-polarised): 78 s on 16 vCPUs (Intel Xeon).", "Together these used 2.1 vCPU-hours."]}}